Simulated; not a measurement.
{"formula": "MnFePt6", "space_group": "P4/mmm", "property": "plasma frequency and Fermi velocity", "method": {"name": "r²SCAN", "program": "The DFT code and BoltzTraP2 26.3.1", "known_error": "In our tests on 28 metals, its plasma frequencies missed the measured ones by 13% in the median and were mostly too high, most of all in the magnets Fe and FeSn, at 1.7 and 2.6 times the measured."}, "notes": ["BoltzTraP2 interpolated the bands from 2754 irreducible k-points. The sums over the Fermi surface are at 300 K, without spin–orbit coupling. The plasma frequency is Drude's, unscreened. All electrons are taken to have one mean free path λ, which isn't calculated. Correlations that make electrons heavier are left out.", "These are the figures of the magnetic order that is given, and can change much with that order.", "The remaining notes are on the crystal's structure and ground state.", "r²SCAN can give a metal moments that are too large, or that the real one lacks, and can choose the wrong order."], "structure": {"cell": {"a": 3.896, "c": 7.818}, "sites": [["Mn", "1a", 0, 0, 0], ["Fe", "1b", 0, 0, 0.5], ["Pt", "1c", 0.5, 0.5, 0], ["Pt", "1d", 0.5, 0.5, 0.5], ["Pt", "4i", 0, 0.5, 0.2539]], "relaxed_in": "r²SCAN", "starting_structure": "a calculated one from the Alexandria database"}, "values": {"plasma_frequency_eV": 5.6, "rms_fermi_velocity_1e5_m_per_s": 5.41, "resistivity_times_mean_free_path_1e-16_ohm_m2": 9.79, "lowest_plasma_frequency_eV": 5.42, "highest_plasma_frequency_eV": 5.69, "resistivity_times_mean_free_path_along_best_axis_1e-16_ohm_m2": 9.42, "resistivity_times_mean_free_path_along_worst_axis_1e-16_ohm_m2": 10.6, "spin_polarisation_of_current_percent": 35}, "ground_state": {"method": "r²SCAN", "program": "dft", "energy_above_hull_meV_per_atom": 0, "magnetic_order": "ferromagnetic"}, "notes_on_the_results": {"notes": ["The plasma frequency is 5.69 eV in the ab plane and 5.42 along c, with a root mean square of 5.60.", "The resistivity times λ is 9.42 × 10⁻¹⁶ Ω m² in the ab plane and 10.6 along c, with a harmonic mean of 9.79.", "The mean plasma frequency is 4.59 eV for the majority spin and 3.21 eV for the minority spin, which add in squares. In these sums the two spins have 0.32 and 0.29 states per eV and atom, with root-mean-square velocities of 6.11 and 4.49 × 10⁵ m/s. With one relaxation time, the current's spin polarisation is 35%, in favour of the majority spin."]}, "run_times": {"this_property": ["r²SCAN single point with band energies, 16 runs (8 atoms, 784 k-points, spin-polarised): from 13 s (bands at 72 k-points) to 30 s (bands at 320 k-points) on 16 vCPUs (AMD EPYC), summing to 5.5 min.", "BoltzTraP2, band interpolation and Boltzmann transport, 5 runs (8 atoms, 15 bands): from 23 s (405 irreducible k-points) to 80 s (2,754 irreducible k-points) on 4 vCPUs (Intel Xeon), summing to 3.2 min.", "Together these used 1.7 vCPU-hours."]}}